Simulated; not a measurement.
{"formula": "LiB2N2H11", "space_group": "P2_1/c", "property": "lattice thermal conductivity", "of": {"temperature_K": 300}, "method": {"name": "the phonons' Boltzmann equation with three-phonon, four-phonon and isotope scattering, and wave-like tunnelling between branches, on forces from r²SCAN+rVV10", "program": "The DFT code, phono3py 4.13 and FourPhonon 1.3, with our own scripts for the force constants", "known_error": "In our tests near 300 K, some in PBEsol, crystals that were too anharmonic for this method or had imaginary modes came out at 0.3 to 4 times the measured value."}, "notes": ["The crystal is taken as perfectly ordered, and any mixing of its elements on one kind of site, as in a solid solution, would usually lower the conductivity, and greatly if their masses differ widely.", "An element's sites are numbered in the order in which the structure lists them.", "Wavevectors q are in the reciprocal axes of the conventional cell.", "The remaining notes are on the crystal's structure and ground state.", "The gap in r²SCAN+rVV10 is typically 20 to 30% too narrow, by our tests."], "caution": "Some of these results are doubtful; see the notes after them.", "values": {"conductivity_W_per_m_K": null}, "structure": {"cell": {"a": 6.765, "b": 14.346, "c": 5.021, "beta": 99.48}, "sites": [["Li", "4e", 0.0903, 0.0828, 0.1999], ["B", "4e", 0.0611, 0.587, 0.7746], ["B", "4e", 0.4291, 0.1445, 0.0994], ["N", "4e", 0.0038, 0.6516, 0.9945], ["N", "4e", 0.4554, 0.1237, 0.7967], ["H", "4e", 0.0828, 0.2055, 0.5883], ["H", "4e", 0.0827, 0.0367, 0.821], ["H", "4e", 0.1185, 0.6282, 0.5842], ["H", "4e", 0.129, 0.6834, 0.0942], ["H", "4e", 0.1971, 0.5344, 0.8751], ["H", "4e", 0.2746, 0.1891, 0.0933], ["H", "4e", 0.344, 0.0818, 0.7011], ["H", "4e", 0.4105, 0.5925, 0.7158], ["H", "4e", 0.419, 0.0707, 0.2159], ["H", "4e", 0.4278, 0.6893, 0.2921], ["H", "4e", 0.4528, 0.1842, 0.6884]], "relaxed_in": "r²SCAN+rVV10", "starting_structure": "a calculated one from the Materials Project"}, "ground_state": {"method": "r²SCAN+rVV10", "program": "dft", "energy_above_hull_meV_per_atom": 42, "magnetic_order": "none"}, "notes_on_the_results": {"notes": ["The conductivity isn't settled, since the calculation gives its phonons a mean width of 46.9% of their frequencies, counting none as over 100%, which is too wide for the method, whose limit is 8%. That width may be the method's error, since the crystal has stiff bonds, with phonons up to 3511 cm⁻¹, and where such bonds swing, as in a molecular ion, this method can overstate four-phonon scattering. Without four-phonon scattering, whose calculated rates are unsure once they are so high, the mean width would be 5.7%. The fitted force constants give no imaginary phonon.", "Much of the heat would pass by tunnelling between modes, which this method overestimates in a crystal of weakly bound layers, chains or molecules. The solution itself came to 2.54 W/(m K), as a mean over directions. That and the figures below may be far off, and count as no values. In our tests, crystals that were too anharmonic mostly came out at 0.4 to 0.9 times their measured conductivities, but CuI at 4 times. The force constants were fitted to the forces in 70 randomly displaced supercells, with Born charges found by perturbation theory with r²SCAN.", "By direction, the solution came to 2.93 W/(m K) along a, 2.64 along b and 1.83 along c, and its principal values are 1.62, 2.64 and 3.37. The lowest lies 20° from c. The lowest isn't settled, since much of it is tunnelling between modes, which this method overestimates across weakly bound layers or chains. The middle principal value, 2.64, may be too high, since 88% of it is tunnelling between modes, which this method overestimates across weakly bound chains or molecules.", "The heat capacity is 2.04 MJ/(m³ K). In displacements as large as classical thermal motion's, the cubic forces are 16% of the harmonic ones. The strongest bonds set that figure, which says little of a loosely held atom. Over all the modes, most of which carry little heat, the phonons' widths are on average 46.9% of their frequencies, and would be 5.7% without four-phonon scattering. Four-phonon collisions make 44% of the scattering of those that carry the heat.", "Half of the heat is carried by phonons below 58 cm⁻¹, and nine tenths below 96, in a spectrum that reaches 3511 and whose widest gap runs from 2464 to 3359. Half is carried by free paths of over 4.8 nm, in modes that hold 0.82% of the heat capacity. Half is carried by phonons that are faster than 2.7 km/s, and half by those that live longer than 1.7 ps. These medians follow whichever modes still carry the heat, so more scattering can raise them.", "By frequency, 22% of the heat is carried below 40 cm⁻¹, and from there, in steps of 20 cm⁻¹, the shares are 30, 22, 17 and 5%, with 4% above 120. By branch, counted from the lowest at each wavevector, the first 6 carry 25, 24, 13, 6, 14 and 6%, and the other 186 together 13%.", "These are the 8 modes with the largest shares of the heat on this mesh of 75 wavevectors, each with its number of equivalent wavevectors, its frequency, speed and lifetime, and their joint share: branch 5 at q = (1/5, 1/3, 0), ×4, 64 cm⁻¹, 4.7 km/s, 1.9 ps, 6.2%; branch 2 at q = (0, 1/3, 0), ×2, 21 cm⁻¹, 2.5 km/s, 14 ps, 5.7%; branch 1 at q = (1/5, 1/3, 0), ×4, 33 cm⁻¹, 2.6 km/s, 4.7 ps, 4.6%; branch 3 at q = (1/5, 0, 0), ×2, 56 cm⁻¹, 5.0 km/s, 2.0 ps, 4.5%; branch 1 at q = (1/5, 0, −1/5), ×2, 48 cm⁻¹, 3.3 km/s, 3.2 ps, 3.6%; branch 2 at q = (1/5, 1/3, −1/5), ×4, 60 cm⁻¹, 3.4 km/s, 1.8 ps, 3.5%; branch 1 at q = (1/5, 0, 0), ×2, 25 cm⁻¹, 2.6 km/s, 5.5 ps, 3.3%; branch 2 at q = (1/5, 1/3, 0), ×4, 40 cm⁻¹, 3.0 km/s, 2.4 ps, 3.1%. The modes nearest Γ also stand for the longer waves that the mesh misses, so their shares, and those of the lowest frequencies, depend on the mesh. The four-phonon rates are sampled at random, so the lifetime and share of a mode that is scattered mostly that way can be far off.", "It would be 24% higher without four-phonon scattering, the same with one isotope of each element, and the same by relaxation times. Tunnelling between modes gives 82% of it, or 2.1 W/(m K), which is left out of the shares of the heat above. Our own correction for the longest sound waves, which phono3py's mesh samples poorly, gives 4% of the conductivity. In grains of 100 nm, whose walls scatter every phonon, it is 2.51 W/(m K), or 99% as much. That includes 2.1 W/(m K) of tunnelling, which was calculated again with the walls' scattering added to the modes' widths. Of the heat in those grains, tunnelling aside, half is carried below 60 cm⁻¹ and nine tenths below 99, and the lowest three branches carry 60%. Tunnelling isn't calculated again for the mean values without four-phonon scattering and with one isotope of each element, but is held at 2.1 W/(m K).", "By the fitted force constants, the lowest optical mode at Γ is 39 cm⁻¹, moving the atoms mostly along a, with 43% of its kinetic energy on N (23% on N2 and 20% on N1), 29% on B (18% on B1 and 10% on B2), 16% on H and 12% on Li; and the lowest mode of the waves that double the cell, at q = (0, 1/2, 0), is 24 cm⁻¹, with 43% of its kinetic energy on N (22% on N2 and 20% on N1), 31% on B (16% on B2 and 15% on B1) and 17% on H. Under 40 cm⁻¹ the fit can be off by tens of cm⁻¹, and can hide a weak instability. A mode can be low because its atoms are heavy, so these shares needn't show which atom is held most loosely.", "At 300 K its phonons are strongly damped. Heat then also shifts their frequencies, which is left out, and can change the value by a third or more. The widths and the four-phonon share may be too high, and the conductivity too low, since the crystal has stiff bonds, with phonons up to 3511 cm⁻¹, and where such bonds swing, as in a molecular ion, this method can overstate four-phonon scattering. Hydrogen's zero-point motion is large, and its effect on the force constants is left out. In our test, r²SCAN gave LiH 1.5 times its measured conductivity, and NaH 3 times a pressed pellet's.", "In its harmonic spectrum, by frozen waves, a mode at Γ or on the zone's boundary is too soft, beside the calculation's noise, to be sure of its frequency or that it's real."]}, "run_times": {"this_property": ["Drawing of randomly displaced supercells: 12 s on 4 vCPUs (AMD EPYC).", "r²SCAN+rVV10 single point, 74 runs: from 6 s (192 atoms, 2 k-points) to 30 s (320 atoms, 6 k-points) on 16 vCPUs (AMD EPYC), summing to 15 min.", "r²SCAN DFPT permittivity and Born charges with their ground state (64 atoms, 20 k-points, further k-points of its own for the field's response): 24 s on 16 vCPUs (AMD EPYC).", "phono3py and FourPhonon, phonon Boltzmann transport with three-phonon scattering and randomly sampled four-phonon processes, after a fit of force constants to given forces (64 atoms, 75 three-phonon q-points): 32 min on 32 vCPUs (AMD EPYC).", "Together these used 21 vCPU-hours."]}}